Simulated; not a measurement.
{"formula": "Zn4MnTe5", "space_group": "I-4", "property": "magnetic ground state among collinear orders", "method": {"name": "r²SCAN+rVV10", "program": "dft", "known_error": "On insulators without a U in our tests, it told rightly whether a magnet has a net moment or is an antiferromagnet in 124 of 135, missed measured ordered moments by 0.4 μB on average, and gave an order to 9 of 22 that really have none. Its competing phases and elements may have used one too. Put on one zero, their energies agreed within 0.13 meV per atom in nine of ten, but about one magnetic run in fifty ended in another state."}, "notes": ["The moments are spins alone, and a site's is that within a sphere whose radius is about 0.4 of its atom's shortest bond.", "The values with spin–orbit coupling rest on a further run, with no atom moved and the spins started along c. All the others leave it out.", "Without a U, the gap in r²SCAN+rVV10 of a compound with moments on an open d shell can be several times too narrow.", "With spin–orbit coupling a gap in r²SCAN+rVV10 is usually too narrow, so it needn't be nearer the real one than the gap without."], "caution": "Some of these results are doubtful; see the notes after them.", "structure": {"cell": {"a": 9.679, "c": 6.128}, "sites": [["Zn", "8g", 0.0999, 0.3022, 0.5005], ["Mn", "2a", 0, 0, 0], ["Te", "2c", 0, 0.5, 0.25], ["Te", "8g", 0.1025, 0.7964, 0.7428]], "relaxed_in": "r²SCAN+rVV10", "starting_structure": "a calculated one, made by putting other elements into a structure from the Materials Project or the Crystallography Open Database and relaxing it with the learned potential PET-OMat"}, "values": {"magnetic_order": "antiferromagnetic", "kind_of_order_is_decided_in_this_method": true, "net_moment_μB_per_formula_unit": 0.0, "site_moments_μB": {"Mn": [4.36, -4.36]}, "with_spin_orbit": {"sizes_of_spin_moments_μB": {"Mn": 4.35}}, "without_it_on_the_same_k_points": {"sizes_of_spin_moments_μB": {"Mn": 4.36}}, "list_of_orders": [{"order": "the ground state's order (spins opposed in none of the Mn–Mn pairs at 6.13 Å and all at 7.50 Å)", "energy_meV_per_magnetic_atom": -5.3}, {"order": "spins opposed in all of the Mn–Mn pairs at 6.13 Å and half at 7.50 Å", "energy_meV_per_magnetic_atom": -3.8}, {"order": "spins opposed in none of the Mn–Mn pairs at 6.13 Å and half at 7.50 Å", "energy_meV_per_magnetic_atom": -3.7}, {"order": "parallel spins", "energy_meV_per_magnetic_atom": 0}]}, "ground_state": {"method": "r²SCAN+rVV10", "program": "dft", "energy_above_hull_meV_per_atom": 13}, "notes_on_the_results": {"notes": ["By their coarse meshes of k-points, the list's energies can be several meV off.", "Spins are parallel out to 6.13 Å, and opposed in all of the Mn–Mn pairs at 7.50 Å and in none at 9.68 Å. The spins form alternating (100) layers, 4.8 Å apart. With its spins parallel, the net moment is 5.00 μB per formula unit, which counts the spin outside the spheres too.", "This is the lowest state found from four collinear starts. The list's distances and energies, per Mn, are from rougher runs with fewer k-points, on the structure relaxed from parallel spins. With the full k-points, and relaxed only where that promised a gain, this state lies 4.7 meV per Mn below parallel spins. Relaxing this order promised next to no gain, so its structure is the one to which the parallel start relaxed.", "The ground state's band edges weren't searched for again with spin–orbit coupling, so its gap with that may be too wide."]}}